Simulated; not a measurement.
{"formula": "Cs3In5Ga4", "space_group": "I-4m2", "property": "electric field gradients and quadrupole couplings", "method": {"name": "r²SCAN", "program": "dft", "known_error": "In our tests on 74 crystals, 83 quadrupole couplings of various elements lay typically 10% from the measured ones, and within 25% four times in five, though small ones can be far off."}, "notes": ["The gradients are for atoms at rest. Vzz is the tensor's principal value of largest size. A coupling is the size of eQVzz/h, for the isotope's tabulated quadrupole moment Q (Stone, IAEA, INDC(NDS)-0833, 2021). A site's number counts its element's sites in the structure's order.", "Spin–orbit coupling is left out, which can move the gradients at and beside In. In our tests it moved some heavy elements' by next to nothing, and Bi's in Bi₂Se₃ by over half."], "caution": "Some of these results are doubtful; see the notes after them.", "values": {"sites": {"Cs1": {"Vzz_1e21_V_per_m2": -5.97, "asymmetry": 0.0, "isotope": "133Cs", "quadrupole_coupling_size_MHz": 0.496, "highest_NQR_line_MHz": 0.106}, "Cs2": {"Vzz_1e21_V_per_m2": -6.27, "asymmetry": 0.04, "isotope": "133Cs", "quadrupole_coupling_size_MHz": 0.52, "highest_NQR_line_MHz": 0.111}, "In1": {"Vzz_1e21_V_per_m2": -0.23, "asymmetry": 0.0, "isotope": "115In", "quadrupole_coupling_size_MHz": 4.27, "highest_NQR_line_MHz": 0.712}, "In2": {"Vzz_1e21_V_per_m2": -5.74, "asymmetry": 0.61, "isotope": "115In", "quadrupole_coupling_size_MHz": 107, "highest_NQR_line_MHz": 17.3}, "Ga": {"Vzz_1e21_V_per_m2": 8.68, "asymmetry": 0.91, "Vzz_axis": "at right angles to c", "isotope": "69Ga", "quadrupole_coupling_size_MHz": 35.9, "highest_NQR_line_MHz": 20.3}}}, "structure": {"cell": {"a": 6.844, "c": 16.014}, "sites": [["Cs", "2a", 0, 0, 0], ["Cs", "4f", 0, 0.5, 0.1256], ["In", "2b", 0, 0, 0.5], ["In", "8i", 0.209, 0, 0.223], ["Ga", "8i", 0.3198, 0, 0.3946]], "relaxed_in": "r²SCAN", "starting_structure": "a calculated one from the Open Quantum Materials Database"}, "ground_state": {"method": "r²SCAN", "program": "dft", "energy_above_hull_meV_per_atom": 0, "magnetic_order": "none"}, "notes_on_the_results": {"notes": ["By Löwdin's projections, Ga's p orbital along the axis of Vzz holds 0.57 electrons, and the two across it 0.75 each on average. These counts move charge from anions to cations, so they compare only between sites with like neighbours, and to about 0.03 electron. In our tests an imbalance of under 0.2 electron followed the gradient poorly.", "Where the asymmetry is near 1, Vzz's sign and axis say little.", "The remaining notes are on the crystal's structure and ground state.", "In r²SCAN, a gap as narrow as this crystal's is often half the real one, or less."]}, "run_times": {"this_property": ["r²SCAN single point with electric field gradients (12 atoms, 147 k-points): 40 s on 4 vCPUs (Intel Xeon).", "r²SCAN single point (12 atoms, 147 k-points): 56 s on 4 vCPUs (Intel Xeon).", "Together these used 6.4 vCPU-minutes."]}}